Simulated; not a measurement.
{"formula": "Ag2ZnF6", "space_group": "P2_1/c", "property": "altermagnetism and spin splitting", "method": {"name": "r²SCAN", "program": "dft", "known_error": "Its classing of a given order agreed with a second analysis for all 137 antiferromagnets in our tests, so it is as sure as the calculated order and structure."}, "notes": ["The remaining notes are on the crystal's structure and ground state.", "r²SCAN can choose the wrong magnetic order, or give one to a crystal that really has none."], "caution": "The crystal's structure or ground state is in some doubt; see the notes after the results.", "structure": {"cell": {"a": 5.507, "b": 5.167, "c": 10.424, "beta": 118.04}, "sites": [["Ag", "4e", 0.3049, 0.0658, 0.8128], ["Zn", "2a", 0, 0, 0], ["F", "4e", 0.0221, 0.2398, 0.363], ["F", "4e", 0.262, 0.695, 0.4555], ["F", "4e", 0.3526, 0.1478, 0.1827]], "relaxed_in": "r²SCAN", "starting_structure": "a calculated one from the Alexandria database"}, "values": {"is_altermagnet": false, "largest_spin_moment_within_a_sphere_μB": 0.52, "best_other_order_less_best_altermagnet_meV_per_magnetic_atom": -7.3}, "ground_state": {"method": "r²SCAN", "program": "dft", "energy_above_hull_meV_per_atom": 70, "magnetic_order": "antiferromagnetic"}, "notes_on_the_results": {"notes": ["In the calculated order, spins are parallel out to 3.94 Å, and opposed in all of the Ag–Ag pairs at 3.96 Å and in none at 5.17 Å. The real crystal's pattern can be another.", "It isn't an altermagnet, since a translation takes one spin's atoms to the other's, which makes the two spins' bands the same at every k-point. Of the orders that were searched, the best altermagnet lies 7.3 meV per Ag higher. That compares the best order of each sort on the structure and k-points of the search's rougher runs, and so leaves out what each gains by relaxing.", "The remaining notes are on the crystal's structure and ground state.", "Without a U, the gap in r²SCAN of a compound with moments on an open d shell can be several times too narrow."]}}